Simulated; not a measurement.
{"formula": "GdIrGe", "space_group": "Pnma", "property": "electric field gradients and quadrupole couplings", "method": {"name": "r²SCAN", "program": "dft", "known_error": "These runs use the DFT code's usual PAW data, as the ground state did."}, "notes": ["The gradients are for atoms at rest. Vzz is the tensor's principal value of largest size. A coupling is the size of eQVzz/h, for the isotope's tabulated quadrupole moment Q (Stone, IAEA, INDC(NDS)-0833, 2021).", "Spin–orbit coupling is left out, which can move the gradients at and beside Gd and Ir. In our tests it moved some heavy elements' by next to nothing, and Bi's in Bi₂Se₃ by over half.", "The gradient at Gd is less sure than the known error says: in our tests on three metals, Gd's was 0.4 to 1.6 times the measured one.", "The gradients are those of the magnetic state, whose order, uneven filling of the orbitals or slight distortion can give a site a gradient or an asymmetry that the structure's symmetry forbids. Where it makes a site's atoms differ, the largest is given. An NQR line leaves out the hyperfine field of that order, which would split it.", "The remaining notes are on the crystal's structure and ground state.", "r²SCAN can choose the wrong magnetic order in a metal."], "caution": "Some of these results are doubtful; see the notes after them.", "values": {"sites": {"Gd": {"Vzz_1e21_V_per_m2": -5.83, "asymmetry": 0.94, "isotope": "155Gd", "quadrupole_coupling_size_MHz": 179, "highest_NQR_line_MHz": 102}, "Ir": {"Vzz_1e21_V_per_m2": 13.3, "asymmetry": 0.8, "Vzz_axis": "at 19° to its shortest bond (to Ge)", "isotope": "191Ir", "quadrupole_coupling_size_MHz": 263, "highest_NQR_line_MHz": 145}, "Ge": {"Vzz_1e21_V_per_m2": 4.29, "asymmetry": 0.15, "isotope": "73Ge", "quadrupole_coupling_size_MHz": 20.3, "highest_NQR_line_MHz": 3.38}}}, "structure": {"cell": {"a": 6.979, "b": 4.344, "c": 7.538}, "sites": [["Gd", "4c", 0.0015, 0.25, 0.1912], ["Ir", "4c", 0.3413, 0.25, 0.9314], ["Ge", "4c", 0.2032, 0.25, 0.607]], "relaxed_in": "r²SCAN", "starting_structure": "a calculated one from the Materials Project"}, "ground_state": {"method": "r²SCAN", "program": "dft", "energy_above_hull_meV_per_atom": 0, "magnetic_order": "antiferromagnetic"}, "notes_on_the_results": {"notes": ["By Löwdin's projections in the DFT code, Ir's d orbitals hold 8.05 electrons, and dxy + dx²−y² − (dxz + dyz)/2 − dz² is +0.07, with z along the axis of Vzz. These counts move charge from anions to cations, so they compare only between sites with like neighbours, and to about 0.03 electron. A positive imbalance makes Vzz more positive, but uneven p orbitals, which aren't counted, often outweigh it.", "The gradient at Ir is less sure than the known error says.", "At Gd and Ge, a coarser mesh of k-points may change the gradient by up to a quarter, or by 0.04 × 10²¹ V/m² where it is small.", "Where the asymmetry is near 1, Vzz's sign and axis say little."]}, "run_times": {"this_property": ["r²SCAN single point with electric field gradients (24 atoms, 420 k-points, spin-polarised): 2.7 min on 16 vCPUs (Intel Xeon).", "r²SCAN single point with electric field gradients on a coarser k-mesh as a check (24 atoms, 200 k-points, spin-polarised): 3.4 min on 16 vCPUs (Intel Xeon).", "r²SCAN single point (24 atoms, 192 k-points, spin-polarised): 2.0 min on 16 vCPUs (AMD EPYC).", "Together these used 2.2 vCPU-hours."]}}